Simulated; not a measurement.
{"formula": "Zr2InC", "space_group": "P6_3/mmc", "property": "a calculation that gave no result", "of": "relaxed structure and ground state", "method": {"name": "AM05", "program": "VASP 6.6.1", "in_general": "The crystal is relaxed with density functional theory in VASP, a plane-wave PAW code, using AM05, a GGA functional, with spin. DFT starts from a learned potential's guess (PET-MAD or PET-OMat) where that lies near the starting structure, and from the starting structure too where the guess goes far. A few collinear magnetic orders are tried wherever a moment survives, and the relaxation keeps the starting symmetry unless such an order lowers it. All this is at 0 K, for perfectly ordered crystals, without zero-point energy, spin–orbit coupling, a Hubbard U or long-range dispersion forces. VASP gives the energies, forces and stresses, and our own optimiser moves the atoms and the cell, with the stress corrected for the finite cutoff."}, "notes": ["Its times may leave out other runs that it had begun."], "structure": {"relaxed_in": null, "starting_structure": "a calculated one from the Materials Project", "before_relaxation": {"space_group": "P6_3/mmc", "cell": {"a": 3.363, "c": 15.034}, "sites": [["Zr", "4f", "1/3", "2/3", 0.5823], ["In", "2c", "1/3", "2/3", 0.25], ["C", "2a", 0, 0, 0]]}}, "notes_on_the_results": {"notes": ["The electrons did not reach self-consistency."]}, "run_times": {"this_calculation": ["VASP, AM05 single point (8 atoms, 72 k-points, spin-polarised, light settings): 47 s on 16 vCPUs (AMD EPYC).", "The learned potential PET-OMat, finite-difference Hessian to precondition DFT's relaxation (8 atoms): 8 s on 4 vCPUs (Intel Xeon).", "VASP, AM05 relaxation, with its SCF unconverged, 2 runs (8 atoms, 162 k-points): 84 to 90 s each on 16 vCPUs (AMD EPYC).", "VASP, check of an input that wasn't run, unfinished: 2 s on 16 vCPUs (AMD EPYC).", "Together these used 60 vCPU-minutes."]}}